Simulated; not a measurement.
{"formula": "W2Mo3Si3", "space_group": "Ibam", "property": "relaxed structure and formation energy", "method": {"name": "r²SCAN", "program": "our DFT code", "known_error": "On alloys and other crystals with few anions or none in our tests, it missed measured formation enthalpies by 0.05 eV per atom and volumes by 1.5% on average. Its competing phases and elements may have used any of our builds. Put on one zero, their energies agreed within 0.13 meV per atom in nine of ten, but about one magnetic run in fifty ended in another state."}, "notes": ["A learned potential took the relaxation's first steps, and DFT finished it. No distortion of lower symmetry was looked for, except any that an order of spins or orbitals brings, so the crystal may be unstable against one.", "The values with spin–orbit coupling rest on a further run, with no atom moved. All the others leave it out. In our tests on six compounds, our DFT code and VASP differed by 0.01 eV per atom on average in the coupling's effect on the formation energy.", "The hull is built from a list of measured and predicted phases of these elements, in the same method. Most of those were relaxed by a learned potential and then loosely by DFT, which in a few left the potential's cell as it was.", "In our tests the cohesive energies of 22 transition metals missed by 0.4 eV per atom on average, and a compound carries its elements' errors in proportion.", "The states at the Fermi level are averaged over about 0.1 eV.", "A label such as Mo1 counts that element's sites, in the structure's order.", "The formation energy is relative to bcc W, bcc Mo and diamond Si.", "Our list of phases has no other structure of this formula, so none was compared.", "The relaxed crystal is itself among the listed phases, one from the Materials Project."], "structure": {"cell": {"a": 9.633, "b": 9.65, "c": 4.897}, "sites": [["W", "8j", 0.2239, 0.4246, 0], ["Mo", "4a", 0, 0, 0.25], ["Mo", "8j", 0.0778, 0.7235, 0], ["Si", "4b", 0.5, 0, 0.25], ["Si", "8j", 0.1661, 0.1683, 0]], "relaxed_in": "r²SCAN", "before_relaxation": {"source": "a calculated one from the Materials Project", "space_group": "Ibam", "cell": {"a": 9.687, "b": 9.724, "c": 4.928}, "sites": [["W", "8j", 0.2254, 0.424, 0], ["Mo", "4a", 0, 0, 0.25], ["Mo", "8j", 0.0779, 0.7244, 0], ["Si", "4b", 0.5, 0, 0.25], ["Si", "8j", 0.1662, 0.1681, 0]]}}, "values": {"formation_energy_eV_per_atom": -0.305, "energy_above_hull_meV_per_atom": 18, "cohesive_energy_eV_per_atom": 6.16, "band_gap_eV": 0.0, "states_at_fermi_level_per_eV_per_atom": 0.47, "unenhanced_sommerfeld_coefficient_mJ_per_K2_per_mol_of_atoms": 1.11, "density_g_per_cm3": 10.79, "volume_Å3_per_atom": 14.23, "magnetic_order": "none", "formation_energy_with_spin_orbit_eV_per_atom": -0.293, "band_gap_with_spin_orbit_eV": 0.0, "states_at_fermi_level_with_spin_orbit_per_eV_per_atom": 0.48, "dimensions_of_bonding": 3, "is_polar": false, "nearest_neighbours_Å": {"Mo–Mo": 2.45, "Si–Si": 2.45, "Mo–Si": 2.52, "W–Si": 2.54}, "neighbours": {"W": "6 Si (1 at 2.54, 3 at 2.58 and 2 at 2.81 Å), 7 Mo at 2.72 to 3.24 Å and 2 W at 2.85 Å", "Mo1": "6 Mo (2 at 2.45 and 4 at 3.03 Å), 4 Si at 2.59 Å and 4 W at 3.02 Å", "Mo2": "6 Si at 2.52 to 2.79 Å, 5 W (1 at 2.72 and 4 at 3.17 to 3.24 Å) and 4 Mo (2 at 2.87 and 2 at 3.03 Å)", "Si1": "2 Si at 2.45 Å, 4 W at 2.58 Å and 4 Mo at 2.59 Å", "Si2": "6 Mo at 2.52 to 2.79 Å and 4 W (1 at 2.54, 1 at 2.58 and 2 at 2.81 Å)"}, "lowest_mixture_of_other_formulas": [{"formula": "Mo5Si3", "space_group": "I4/mcm", "share_of_atoms": 0.429, "formation_energy_eV_per_atom": -0.399, "structure_is_from": "the Materials Project"}, {"formula": "MoSi2", "space_group": "I4/mmm", "share_of_atoms": 0.321, "formation_energy_eV_per_atom": -0.471, "structure_is_from": "the Materials Project"}, {"formula": "W", "share_of_atoms": 0.25}], "energy_above_that_mixture_meV_per_atom": 18}, "notes_on_the_results": {"notes": ["No lower state came from starting with parallel or opposed spins."]}, "run_times": {"relaxation_and_ground_state": ["The learned potential PET-MAD, first guess at the structure, which DFT may not use (16 atoms): 13 s on 4 vCPUs (Intel Xeon).", "Our DFT code, r²SCAN single point, 9 runs: from 7 s (16 atoms, 45 k-points, spin-polarised) to 79 s (32 atoms, 72 k-points, spin-polarised, light settings) on 4 vCPUs, summing to 4.9 min.", "Our DFT code, r²SCAN single point, 2 runs (16 atoms): 5 s (144 k-points, spin-polarised, light settings) and 19 s (375 k-points) on 16 vCPUs.", "Our DFT code, r²SCAN relaxation, 2 runs (16 atoms): 16 s (160 k-points, 5 steps) and 43 s (375 k-points, 3 steps) on 4 vCPUs.", "Our DFT code, r²SCAN single point with band energies (16 atoms, 192 k-points, bands at 204 k-points): 44 s on 4 vCPUs (Intel Xeon 6975P-C).", "Our DFT code, r²SCAN single point with density of states (16 atoms, 81 k-points, 648-point k-mesh for the density of states): 23 s on 4 vCPUs (Intel Xeon 6975P-C).", "Our DFT code, r²SCAN+SOC single point with density of states (16 atoms, 81 k-points, 648-point k-mesh for the density of states): 29 s on 16 vCPUs (AMD EPYC).", "Together these used 43 vCPU-minutes."]}}